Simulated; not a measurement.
{"about": "The threshold displacement energy is the least kinetic energy that one atom of a crystal has to be given for a defect to be left behind. It decides which ions and electrons damage the crystal in plasma etching, ion implantation and electron microscopy, and it depends strongly on the direction of the kick.", "case": "Sb, bonded to 4 Al, in AlSb (zinc blende structure), kicked in one direction (about 3° off [1 0 0], 52° from pointing at a bonded neighbour)", "series": ["Displacing Sb, bonded to 4 Al, in AlSb (zinc blende structure), as the kick's direction (indexed in cubic axes) changes", "Displacing an atom X, bonded to 4 A, in crystals AX of the zinc blende structure, with the kick's direction fixed (about 3° off [1 0 0], 52° from pointing at a bonded neighbour), as the crystal changes"], "method": "Born–Oppenheimer molecular dynamics in r²SCAN, in VASP (plane waves to 300 eV, the PAW files Al, Sb, one mean-value k-point, no spin, and Gaussian smearing of 0.1 eV), in a cell of 144 atoms at the lattice constants of r²SCAN. One atom of the relaxed crystal is given the kick, and our own velocity Verlet integrator moves the atoms on VASP's forces. Friction on the half of the atoms that lie farthest from the kick stands in for the rest of the crystal. A trajectory ends once every atom is back on a site of its own element, though not necessarily its first one, or once the damage has stopped changing. What is left is then relaxed, and counts as damage if an atom is still out of place and the cell lies over 0.5 eV above the perfect one. The kick is raised in strides of 20%, or more while no atom gets far, and the first stride that leaves damage is halved. Where an atom first went over 1.8 bonds and came back, at under two thirds of the threshold, the kicks 9.5% on either side are tried too.", "limits": "The nuclei are classical and start at rest, with no thermal or zero-point motion, which would blur the threshold. The electrons stay in their lowest state without spin, so excited states and doping play no part. The cell as a whole is neutral, though a vacancy and an interstitial in it can take opposite charges. Damage counts as lasting if it's still there at the end, however small the barrier to its healing, so much of it may not survive at room temperature. A stronger kick doesn't always leave more damage, and a narrow window of damage can be missed between the kicks that were tried, or below them.", "tests_of_the_method": "The cell's size, the friction and the rules for ending a trajectory were tested without DFT, on 180 thresholds in eight classical models of Si, diamond, SiC, GaN, CdTe, quartz and MgO, against longer runs in cells of about 4,000 atoms with no friction, and with the damage relaxed in both. Of the thresholds for any damage, 60% were the same and 86% within 20%, but 8% differed by over a factor of 1.5, and those for a vacancy and an interstitial did about as well. In the same models a search in steps of 9.5% found a lower window of damage in a tenth of the cases, a median 30% lower. The PAW files' errors at short range are from two free atoms' energy in r²SCAN, in VASP at 400 eV, less that with all electrons, in PySCF. Of 24 relaxed vacancy–interstitial pairs that were drawn at random (in Al2O3, AlN, GaAs, Ge, MgO, Si3N4, SiC, SiGe, SiO2), and run for 0.5 ps at about 250 K, 24 lasted. ", "lab_check": "In tetrahedral semiconductors this method passed its check against measurements. It sets r²SCAN's least threshold for a vacancy and an interstitial, over 10 to 16 directions, against one study's least threshold for each atom, as measured by irradiation with electrons: Si in Si, 10.4 against 12.9 eV (−19%, Loferski and Rappaport, Phys. Rev. 111, 432 (1958)); Ge in Ge, 9.52 against 14.5 eV (−34%, Loferski and Rappaport, Phys. Rev. 111, 432 (1958)); C in diamond, 31.1 against 35 eV (−11%, Phys. Rev. B 14, 3690 (1976)); C in SiC (3C), 18 against 21 eV (−14%, Limoge, C. R. Physique 9, 370 (2008)); As in GaAs, 10.4 against 10 eV (+4%, Barry et al., IEEE Trans. Nucl. Sci. 37, 1726 (1990)); P in InP, 10.4 against 8 eV (+30%, Massarani and Bourgoin, Phys. Rev. B 34, 2470 (1986)); Ga in GaN, 23.7 against 19 eV (+25%, IEEE Trans. Nucl. Sci. (2002)). The median error is 19%, against a pass mark of 25%. Of the 13 pairs whose measured values differ by a factor of 1.5 or more, 11 are in the right order, against a mark of 80%, and the error in their log ratios is 32% of those ratios' size, against a mark of 50%. Our rule for an empty site was changed after InP's first results had been seen. That is 7 of the 14 atoms that were planned, and the rest were left out for their cost and their little use in chips. Indium in InP wasn't among them, as its two measurements disagree (3 to 4 eV, and 6.7), but our 10.4 eV is at least 55% over both, and with 6.7 the pairs' order would just miss its mark. Our damage may be among any element and has to last only a picosecond or less, whereas a measurement is put down to one element, and sees only defects that last far longer.", "crystal_in_r²SCAN": {"name": "AlSb (zinc blende structure)", "axes_in_which_directions_are_indexed_Å": {"a": [6.181, 0.0, 0.0], "b": [0.0, 6.181, 0.0], "c": [0.0, 0.0, 6.181]}, "volume_per_atom_Å³": 29.52, "masses_Da": {"Al": 26.98, "Sb": 121.76}, "shortest_distance_between_the_supercell's_images_Å": 18.0, "the_struck_atom's_bonds_Å": {"Al": [2.68, 2.68, 2.68, 2.68]}, "the_struck_atom's_Bader_charge": -1.7, "mean_Bader_charges": {"Al": 1.7, "Sb": -1.7}}, "direction": {"name": "about 3° off [1 0 0], 52° from pointing at a bonded neighbour", "unit_vector": [0.999, 0.005, -0.052], "atoms_near_its_line": [{"element": "Al", "ahead_Å": 1.45, "aside_Å": 2.25}, {"element": "Al", "ahead_Å": 1.63, "aside_Å": 2.12}, {"element": "Al", "ahead_Å": 4.56, "aside_Å": 2.35}, {"element": "Al", "ahead_Å": 4.7, "aside_Å": 2.04}]}, "threshold_displacement_energy_in_r²SCAN": {"for_any_lasting_damage": {"eV": 12.5, "between_eV": [11.9, 13.1]}, "for_a_vacancy_and_an_interstitial": {"eV": 12.5, "between_eV": [11.9, 13.1]}, "about": "Each is the middle of the two kicks that it lies between. The second needs an empty site: one that is left over when as many sites as possible are each given an atom of their own, within 0.8 of their shortest bond, or 0.65 for an atom of another element that has a nearer site. The second is usually sought up to three times the first, or 153 eV. The first also counts switched bonds and swapped atoms, if they cost over 0.5 eV. Either counts damage among any of the crystal's elements, and not only the struck one."}, "kicks_tried_in_r²SCAN": [{"kick_eV": 6.91, "outcome": "no damage: the crystal healed", "farthest_move_of_the_struck_atom_Å": 1.94, "most_kinetic_energy_of_another_atom_eV": 0.5, "fs": 249, "steps": 55, "drift_in_energy_as_percent_of_the_kick": 0.2}, {"kick_eV": 8.29, "outcome": "no damage: the crystal healed", "farthest_move_of_the_struck_atom_Å": 2.31, "most_kinetic_energy_of_another_atom_eV": 0.9, "fs": 554, "steps": 119, "drift_in_energy_as_percent_of_the_kick": 0.6}, {"kick_eV": 9.95, "outcome": "no damage: the crystal healed", "farthest_move_of_the_struck_atom_Å": 3.05, "most_kinetic_energy_of_another_atom_eV": 1.2, "fs": 438, "steps": 97, "drift_in_energy_as_percent_of_the_kick": -0.3}, {"kick_eV": 11.9, "outcome": "no damage: the crystal healed", "farthest_move_of_the_struck_atom_Å": 3.61, "most_kinetic_energy_of_another_atom_eV": 0.7, "fs": 492, "steps": 109, "drift_in_energy_as_percent_of_the_kick": -0.3}, {"kick_eV": 13.1, "outcome": "damage (empty sites: 1 Sb; atoms between sites or sharing one: 2 Sb)", "farthest_move_of_the_struck_atom_Å": 5.04, "most_kinetic_energy_of_another_atom_eV": 0.7, "stored_energy_eV": 7.42, "fs": 674, "steps": 148, "drift_in_energy_as_percent_of_the_kick": 0.0}, {"kick_eV": 14.3, "outcome": "damage (empty sites: 1 Sb; atoms between sites or sharing one: 1 Al and 1 Sb)", "farthest_move_of_the_struck_atom_Å": 6.33, "most_kinetic_energy_of_another_atom_eV": 1.4, "stored_energy_eV": 7.16, "fs": 729, "steps": 161, "drift_in_energy_as_percent_of_the_kick": -0.2}], "course_of_the_weakest_damaging_kick_in_r²SCAN": {"kick_eV": 13.1, "columns": ["fs", "the struck atom's distance from its site, Å", "its kinetic energy, eV", "the cell's potential energy, eV"], "rows": [[7.68, 0.35, 12.57, 0.52], [10.2, 0.46, 12.19, 0.88], [15.37, 0.68, 11.24, 1.7], [23.57, 1.02, 9.62, 2.83], [35.59, 1.46, 7.7, 4.05], [52.68, 2.01, 5.69, 6.16], [76.56, 2.68, 4.34, 7.6], [114.23, 3.48, 1.52, 9.36], [172.66, 3.98, 0.12, 10.51], [255.45, 4.27, 0.23, 10.0], [382.06, 4.62, 0.01, 10.54], [576.85, 4.9, 0.04, 10.0]], "highest_potential_energy": {"eV": 10.84, "as_percent_of_the_kick": 83, "fs": 221.4, "the_struck_atom's_distance_from_its_site_Å": 4.12}, "most_kinetic_energy_of_another_atom": {"element": "Al", "eV": 0.67, "fs": 38.8}, "closest_approaches_Å": {"Al–Al": 2.34, "Al–Sb": 2.33, "Sb–Sb": 2.46}, "error_of_the_PAW_files_for_two_free_atoms_that_close_as_percent_of_the_kick": "No two atoms came within the range that was tested."}, "what_it_leaves_in_r²SCAN": {"kick_eV": 13.1, "the_struck_atom_ends": "sharing a site of Sb with an atom of Sb, 5.3 Å from its start", "empty_sites": [{"element": "Sb", "from_the_struck_atom's_site_Å": 0.0}], "atoms_out_of_place": 2, "those_atoms": [{"atom": "the struck Sb (number 1)", "moved_Å": 5.32, "nearest_site": "Sb", "from_that_site_Å": 1.49, "from_the_nearest_empty_site_or_its_periodic_image_Å": 5.32, "shares_that_site_with_number": 27, "neighbours_Å": [["Al", 2.55], ["Al", 2.76], ["Al", 2.76], ["Sb", 2.84], ["Sb", 3.27]]}, {"atom": "another Sb (number 27)", "moved_Å": 1.51, "nearest_site": "Sb", "from_that_site_Å": 1.51, "from_the_nearest_empty_site_or_its_periodic_image_Å": 7.29, "shares_that_site_with_number": 1, "neighbours_Å": [["Al", 2.55], ["Al", 2.75], ["Al", 2.76], ["Sb", 2.84], ["Sb", 3.25]]}], "atoms_that_took_a_like_atom's_site": 0, "stored_energy_eV": 7.42, "stored_as_percent_of_the_kick": 57}, "energies_by_method": {"about": "Single points in VASP, without spin, on the r²SCAN structures from the kick of 13.1 eV, each less the perfect cell's energy in the same method. They show how far the methods agree on the energies behind the threshold, and aren't thresholds themselves.", "potential_energy_of_its_highest_frame": {"r²SCAN": {"eV": 10.84}, "PBEsol": {"eV": 9.3, "percent_over_r²SCAN": -14.3}, "RPBE": {"eV": 9.71, "percent_over_r²SCAN": -10.5}, "HSE06": {"eV": 11.23, "percent_over_r²SCAN": 3.5}, "with_other_settings": {"r²SCAN on four k-points": {"eV": 10.76, "percent_over_r²SCAN": -0.7}, "r²SCAN at 500 eV, with the PAW files Al_GW, Sb_d_GW": {"eV": 10.87, "percent_over_r²SCAN": 0.2}}, "the_methods_agree_on_its_sign": true}, "energy_stored_in_the_relaxed_damage": {"r²SCAN": {"eV": 7.42}, "PBEsol": {"eV": 6.26, "percent_over_r²SCAN": -15.6}, "RPBE": {"eV": 6.72, "percent_over_r²SCAN": -9.5}, "HSE06": {"eV": 7.48, "percent_over_r²SCAN": 0.8}, "with_other_settings": {"r²SCAN on four k-points": {"eV": 7.33, "percent_over_r²SCAN": -1.2}, "r²SCAN at 500 eV, with the PAW files Al_GW, Sb_d_GW": {"eV": 7.44, "percent_over_r²SCAN": 0.3}}, "the_methods_agree_on_its_sign": true}, "spin": "In r²SCAN, a start from parallel moments on the atoms around the damage finds no lower state with spin."}, "projectiles_from_r²SCAN's_threshold_for_any_damage": {"about": "The least energy with which each could hand a free atom of this element 12.5 eV, in one head-on collision. These aren't a real ion's thresholds: it loses energy on its way in and pushes on several atoms at once, but in a compound can hand on more by way of another element's atom.", "ions_eV": {"H": 384.0, "He": 101.0, "B": 41.7, "F": 26.8, "Ar": 16.8, "As": 13.3, "Xe": 12.5}, "electron_keV": 474.0}, "structures": {"about": "Lengths are in Å, positions are Cartesian, and atoms are counted from 0.", "primitive_cell": {"symbols": ["Al", "Sb"], "cell": [[0.0, 3.0907, 3.0907], [3.0907, 0.0, 3.0907], [3.0907, 3.0907, 0.0]], "positions": [[0.0, 0.0, 0.0], [1.5453, 1.5453, 1.5453]]}, "struck_atom_of_the_primitive_cell": 1, "supercell_in_primitive_vectors": [[-5, 2, 2], [-2, 5, -1], [2, 1, -5]], "struck_atom_of_the_supercell": {"number": 1, "starts_at": [16.999, -10.817, -1.545]}, "supercell_after_the_kick_of_13.1_eV": {"symbols": ["Al", "Sb", "Al", "Sb", "Al", "Sb", "Al", "Sb", "Al", "Sb", "Al", "Sb", "Al", "Sb", "Al", "Sb", "Al", "Sb", "Al", "Sb", "Al", "Sb", "Al", "Sb", "Al", "Sb", "Al", "Sb", "Al", "Sb", "Al", "Sb", "Al", "Sb", "Al", "Sb", "Al", "Sb", "Al", "Sb", "Al", "Sb", "Al", "Sb", "Al", "Sb", "Al", "Sb", "Al", "Sb", "Al", "Sb", "Al", "Sb", "Al", "Sb", "Al", "Sb", "Al", "Sb", "Al", "Sb", "Al", "Sb", "Al", "Sb", "Al", "Sb", "Al", "Sb", "Al", "Sb", "Al", "Sb", "Al", "Sb", "Al", "Sb", "Al", "Sb", "Al", "Sb", "Al", "Sb", "Al", "Sb", "Al", "Sb", "Al", "Sb", "Al", "Sb", "Al", "Sb", "Al", "Sb", "Al", "Sb", "Al", "Sb", "Al", "Sb", "Al", "Sb", "Al", "Sb", "Al", "Sb", "Al", "Sb", "Al", "Sb", "Al", "Sb", "Al", "Sb", "Al", "Sb", "Al", "Sb", "Al", "Sb", "Al", "Sb", "Al", "Sb", "Al", "Sb", "Al", "Sb", "Al", "Sb", "Al", "Sb", "Al", "Sb", "Al", "Sb", "Al", "Sb", "Al", "Sb", "Al", "Sb"], "cell": [[12.3627, -9.272, -9.272], [12.3627, -9.272, 9.272], [-12.3627, -9.272, 9.272]], "positions": [[15.65, -12.24, -2.8], [22.2, -10.33, -2.56], [15.43, -15.48, 0.03], [16.98, -13.88, 1.51], [15.4, -18.54, 3.14], [16.98, -16.96, 4.61], [18.55, -15.44, 3.06], [20.09, -13.9, 4.62], [15.45, -21.66, 6.19], [16.98, -20.08, 7.73], [9.28, -9.28, -6.17], [10.82, -7.76, -4.59], [9.26, -12.33, -3.07], [10.82, -10.8, -1.54], [12.39, -9.29, -3.07], [13.99, -7.8, -1.53], [9.26, -15.45, -0.02], [10.79, -13.87, 1.51], [12.35, -12.36, -0.01], [13.94, -10.84, 1.52], [9.31, -18.54, 3.13], [10.89, -16.92, 4.61], [12.36, -15.37, 3.04], [13.91, -13.88, 4.62], [15.47, -12.36, 3.1], [17.05, -10.79, 4.59], [9.04, -21.91, 5.97], [11.84, -19.62, 8.73], [12.34, -18.54, 6.24], [13.97, -16.91, 7.69], [15.51, -15.36, 6.18], [17.05, -13.84, 7.72], [9.23, -24.73, 9.26], [10.8, -23.28, 10.86], [6.15, -9.26, -3.11], [7.7, -7.73, -1.56], [3.16, -15.54, 0.02], [4.66, -13.94, 1.56], [6.17, -12.36, 0.0], [7.7, -10.81, 1.54], [9.24, -9.28, -0.02], [10.81, -7.76, 1.51], [3.11, -18.58, 3.11], [4.64, -16.99, 4.65], [6.23, -15.46, 3.09], [7.73, -13.9, 4.65], [9.25, -12.35, 3.08], [10.81, -10.82, 4.6], [12.37, -9.28, 3.06], [13.92, -7.75, 4.61], [6.49, -18.34, 5.97], [7.72, -16.9, 7.83], [9.29, -15.44, 6.17], [10.82, -13.9, 7.74], [12.34, -12.36, 6.16], [13.88, -10.8, 7.68], [5.92, -21.51, 9.08], [7.67, -20.12, 10.66], [9.35, -18.59, 9.23], [10.77, -16.93, 10.86], [0.27, -12.65, 0.25], [1.74, -10.89, 1.73], [3.06, -9.26, 0.02], [4.62, -7.69, 1.57], [6.17, -6.19, -0.01], [7.72, -4.66, 1.53], [0.0, -15.52, 3.13], [1.54, -13.94, 4.66], [3.23, -12.44, 3.24], [4.7, -10.8, 4.72], [6.16, -9.27, 3.09], [7.71, -7.74, 4.63], [3.1, -15.45, 6.22], [4.59, -13.84, 7.74], [6.23, -12.35, 6.24], [7.77, -10.81, 7.78], [9.27, -9.28, 6.17], [10.8, -7.73, 7.73], [3.19, -18.71, 9.2], [4.66, -17.05, 10.75], [6.13, -15.35, 9.28], [7.72, -13.87, 10.85], [9.32, -12.36, 9.32], [10.88, -10.82, 10.87], [6.25, -18.54, 12.3], [7.74, -16.98, 13.89], [0.01, -6.18, 0.01], [1.55, -4.62, 1.56], [3.04, -3.09, -0.05], [4.57, -1.53, 1.46], [-3.13, -12.37, 3.01], [-1.57, -10.83, 4.57], [0.0, -9.28, 3.04], [1.52, -7.73, 4.63], [3.07, -6.15, 3.14], [4.6, -4.59, 4.72], [-3.1, -15.46, 6.18], [-1.53, -13.95, 7.73], [-0.04, -12.38, 6.16], [1.48, -10.82, 7.72], [3.05, -9.29, 6.19], [4.59, -7.76, 7.74], [6.13, -6.25, 6.18], [7.57, -4.67, 7.74], [0.04, -15.5, 9.28], [1.54, -13.92, 10.82], [3.03, -12.33, 9.28], [4.59, -10.81, 10.84], [6.16, -9.29, 9.29], [7.72, -7.74, 10.82], [3.09, -15.5, 12.32], [4.62, -13.94, 13.89], [6.15, -12.35, 12.37], [7.71, -10.81, 13.91], [3.12, -18.56, 15.43], [4.69, -17.04, 16.99], [0.0, 0.0, 0.01], [1.57, 1.52, 1.57], [-3.07, -6.1, 3.13], [-1.53, -4.58, 4.68], [0.08, -3.07, 3.17], [1.67, -1.56, 4.77], [-6.14, -12.32, 6.17], [-4.56, -10.82, 7.72], [-3.06, -9.25, 6.15], [-1.53, -7.69, 7.71], [0.04, -6.14, 6.18], [1.59, -4.61, 7.76], [-3.07, -12.39, 9.28], [-1.55, -10.84, 10.84], [-0.04, -9.26, 9.28], [1.51, -7.73, 10.83], [-3.1, -15.51, 12.33], [-1.53, -14.01, 13.86], [0.0, -12.38, 12.39], [1.5, -10.83, 13.97], [0.01, -15.51, 15.46], [1.63, -14.03, 16.99], [-6.18, -6.19, 6.16], [-4.65, -4.63, 7.72], [-6.13, -9.3, 9.26], [-4.6, -7.75, 10.82], [-6.36, -12.44, 12.22], [-4.79, -10.93, 13.7]]}}, "run_times": ["r²SCAN relaxation of the crystal's own cell in VASP (2 atoms): 74 s on 16 vCPUs (Intel Xeon).", "r²SCAN relaxation in VASP (144 atoms): 1,142 s on 32 vCPUs (AMD EPYC).", "a leg of a r²SCAN trajectory in VASP, 9 runs (144 atoms): 396 to 3,671 s each on 32 vCPUs (AMD EPYC, Intel Xeon).", "r²SCAN relaxation after a trajectory, in VASP, 2 runs (144 atoms): 536 to 540 s each on 32 vCPUs (AMD EPYC).", "single points in VASP (r²SCAN, PBEsol, RPBE), 3 runs (144 atoms): 152 to 214 s each on 32 vCPUs (AMD EPYC, Intel Xeon).", "single point in VASP (r²SCAN), 7 runs (144 atoms): 190 to 2,405 s each on 32 vCPUs (AMD EPYC, Intel Xeon).", "single points in VASP (r²SCAN, HSE06), 3 runs (144 atoms): 1,514 to 2,421 s each on 32 vCPUs (AMD EPYC, Intel Xeon).", "r²SCAN single point in VASP, with Bader's charges by critic2 (144 atoms): 187 s on 32 vCPUs (AMD EPYC)."]}